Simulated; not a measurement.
{"material": "amorphous SiO₂/largely crystalline HfO₂ with an oxide layer of 75% Sc and 25% Mg", "family": "dipole layers between amorphous silica and largely crystalline hafnia", "design": {"dopant": "Mg", "codopant": "Sc", "share": 75}, "added_cations_1e14_per_cm2": {"Mg": 1.81, "Sc": 5.44}, "method": "Learned potentials made this structure. NEP89 quenched the two films, and PET-MAD relaxed them, and then, with every mass set to 25 u, melted the middle of the stack at 5000 K, held it at 3200 K for 4.5 ps, cooled it to 1400 K in 9 ps and then to 100 K, and relaxed it. r²SCAN at 500 eV (PAW, Γ point, dipole correction) then relaxed it for up to 12 steps, towards 0.12 eV/Å. Atoms tagged 0 stayed where the potentials put them, and those tagged 2 moved as one body. The undoped stacks' and crystalline oxides' values were calculated beforehand in the DFT code, with the same PAW files. A threshold shift is the vacuum step of a blank, which is the same stack with a layer of HfO₂, less this stack's.", "check_against_measurements": "This method missed its check: for six elements, differences between mean shifts were 0.32 V off, where 0.25 was allowed and predicting no change gives 0.44. That supports a large change's direction, and not its size. The other quantities are unchecked. Measured with Sc alone, in other stacks: −0.05 V for a whole film of its oxide, with fixed charge taken out (Adachi et al., ECS Transactions 11(4), 157, 2007).", "limits": "There is no silicon channel, gate metal or fixed charge, and the layer was put at the interface by hand. The potentials have no explicit long-range electrostatics. PET-MAD's energies favour large dipoles more than r²SCAN's do, so it probably exaggerates differences between layers. The slab's free faces can set its gap. The melt's height is fixed by an assumed volume for each oxide, which the added thickness mostly repeats.", "note": "This is one small glass. Its step scatters from glass to glass by 0.6 to 1.2 V, depending on the layer, so only the mean of many is a prediction. A state's shares are as the DFT code divides it among the atoms, and another division would give other shares.", "zero_of_the_shifts": "The blank only adds HfO₂ to HfO₂, which should shift nothing, yet its vacuum step lies 0.26 ± 0.05 V from that of the stack with no layer, for an unknown cause. So the zero of these shifts is unsure by about that much, and those from the blank were mostly more negative than the measured ones. This layer's mean shift is negative from the blank and positive from the stack with no layer, so the calculation doesn't show which way it moves a threshold.", "threshold_shift_of_all_cells_V": {"mean": -0.183, "standard_error": 0.07, "cells": 128, "mean_from_the_stack_with_no_layer": 0.082}, "r2SCAN": {"vacuum_step_hafnia_less_silica_eV": -1.213, "slab_gap_eV": 4.35, "highest_filled_state_shares": {"Si": 0.01, "O": 0.95, "Hf": 0.02, "Sc": 0.02, "Mg": 0.01}, "lowest_empty_state_shares": {"Si": 0.0, "O": 0.38, "Hf": 0.51, "Sc": 0.11, "Mg": 0.0}, "threshold_shift_V": -0.413, "largest_force_left_eV_per_angstrom": 0.046, "dopants": {"Mg": {"effective_coordination_number": 4.01, "oxygen_bond_angstrom": 1.978, "share_of_its_oxygens_on_Si": 0.67, "share_of_its_oxygens_on_Hf": 0.22}, "Sc": {"effective_coordination_number": 4.85, "oxygen_bond_angstrom": 2.091, "share_of_its_oxygens_on_Si": 0.43, "share_of_its_oxygens_on_Hf": 0.61}}, "Si_O_Si_bridges": 42, "oxygens_on_one_Si": 12, "O_O_bonds": 0}, "structure_from_the_learned_potentials": {"cell_angstrom": [10.5, 10.5, 29.0], "elements": "Si Si O O Si O O Si O Si Si Si O O O O Si Si O O O O Si O O O O O Si O Si O O O O O Si O Si O Si O O O O O O O O O Si O Si Si Si Si O Si O O O O O Si Si O O O O O O Si O O O O O O Hf O O O O O Hf O O Hf O Hf O O Hf O O O Hf Hf O Hf Hf O O Hf O O O O Hf Hf O Hf Hf Hf O O O O Hf O O O O O O O Hf O Hf Hf O O Hf O O O O Hf Hf Hf O Hf O O O O O O Sc O Sc Sc Sc O Mg O O Mg O Sc O Sc O", "tags": "1001111011100101110100101010010110101001110001111110100011100001001110101122122121122222211111211212222112122221212111122211111121222121212111221111111111111111111", "positions_angstrom": [[7.924, 6.31, 15.111], [10.06, 7.42, 6.537], [2.42, 7.739, 7.676], [3.738, 7.998, 9.948], [9.391, 1.904, 12.973], [0.7, 3.458, 9.723], [6.48, 4.041, 10.676], [6.4, 3.985, 7.084], [6.364, 0.192, 11.156], [2.674, 1.096, 12.388], [10.122, 8.244, 15.774], [7.18, 6.887, 6.231], [9.618, 8.591, 7.589], [4.262, 0.785, 12.524], [2.889, 2.609, 8.6], [0.791, 9.702, 10.424], [10.399, 4.17, 10.915], [7.727, 3.644, 9.78], [6.654, 5.325, 6.141], [0.554, 5.572, 11.396], [2.307, 5.9, 5.88], [6.117, 7.909, 5.5], [5.127, 4.508, 11.378], [0.992, 3.598, 7.074], [3.987, 4.168, 10.287], [8.722, 7.001, 5.672], [0.246, 8.11, 12.424], [6.251, 1.048, 8.648], [8.091, 9.01, 7.954], [2.187, 2.228, 13.425], [3.432, 8.661, 8.526], [2.326, 1.174, 10.787], [10.083, 2.12, 14.48], [0.709, 1.144, 8.521], [8.071, 2.026, 9.997], [4.889, 4.062, 7.653], [1.104, 6.681, 12.454], [2.571, 5.163, 8.354], [4.986, 8.916, 6.126], [2.608, 7.125, 12.074], [1.672, 0.279, 9.56], [9.877, 0.411, 12.367], [0.806, 8.001, 5.633], [0.138, 6.085, 7.298], [6.625, 2.439, 6.503], [7.159, 7.482, 16.003], [6.221, 10.006, 13.757], [0.216, 4.051, 16.383], [10.239, 3.167, 12.222], [8.953, 4.51, 10.333], [4.038, 7.447, 11.428], [2.778, 10.134, 8.519], [0.46, 9.688, 12.035], [1.266, 2.675, 8.409], [3.678, 4.028, 8.72], [6.469, 0.862, 7.023], [5.001, 6.149, 11.565], [5.445, 10.155, 12.375], [5.055, 3.837, 12.826], [7.447, 4.266, 8.283], [7.717, 10.283, 6.967], [4.834, 8.659, 7.732], [3.55, 8.438, 5.439], [7.22, 0.61, 9.863], [1.484, 5.181, 7.128], [7.299, 7.582, 7.717], [7.327, 1.581, 15.834], [7.998, 9.725, 9.428], [7.832, 2.157, 13.074], [5.354, 0.035, 6.098], [4.789, 8.666, 12.192], [2.321, 7.546, 6.061], [0.34, 9.787, 19.056], [10.203, 4.1, 19.39], [3.682, 4.364, 23.51], [6.127, 7.858, 23.558], [10.188, 9.611, 15.003], [6.447, 6.106, 21.746], [7.564, 0.858, 22.026], [2.585, 9.601, 17.878], [3.726, 6.103, 21.549], [5.462, 3.898, 15.477], [5.059, 4.386, 19.274], [8.981, 9.606, 21.549], [7.564, 4.357, 22.032], [8.935, 7.858, 23.506], [3.681, 0.859, 23.501], [2.315, 7.855, 22.027], [6.122, 0.853, 23.55], [1.174, 4.547, 18.13], [10.011, 1.704, 17.988], [2.402, 2.777, 18.01], [8.848, 9.638, 19.235], [2.479, 7.814, 19.858], [8.928, 0.86, 23.502], [5.337, 9.166, 16.592], [1.182, 8.042, 18.161], [10.229, 6.106, 23.135], [9.405, 6.982, 15.008], [2.315, 4.357, 22.032], [4.98, 9.604, 23.129], [6.446, 2.608, 21.743], [1.201, 9.606, 21.748], [6.163, 4.425, 17.333], [4.997, 0.641, 18.978], [6.126, 4.353, 23.561], [2.491, 6.142, 17.714], [8.974, 2.611, 21.549], [4.978, 6.104, 23.137], [2.312, 0.858, 22.03], [3.725, 2.614, 21.551], [8.885, 5.891, 19.468], [7.567, 7.856, 22.031], [3.948, 2.654, 19.364], [1.196, 6.105, 21.74], [2.542, 0.926, 19.859], [5.048, 7.968, 19.377], [7.998, 7.857, 19.78], [8.806, 2.638, 19.413], [8.933, 4.364, 23.507], [3.728, 9.604, 21.545], [1.195, 2.606, 21.74], [7.718, 3.144, 17.827], [4.78, 1.184, 15.388], [2.562, 4.461, 19.852], [1.91, 1.168, 16.161], [1.38, 0.87, 18.055], [9.68, 8.412, 17.368], [10.228, 9.605, 23.136], [3.919, 6.115, 19.263], [0.877, 7.854, 23.557], [0.871, 0.858, 23.559], [4.977, 2.606, 23.136], [4.984, 2.593, 17.562], [0.876, 4.354, 23.557], [7.757, 4.313, 20.042], [3.684, 7.857, 23.5], [3.822, 9.6, 19.45], [10.226, 2.607, 23.134], [6.501, 7.818, 17.885], [8.013, 0.843, 19.937], [5.944, 0.611, 17.0], [6.451, 9.605, 21.738], [8.974, 6.108, 21.549], [4.224, 6.902, 14.662], [1.198, 7.732, 16.097], [5.091, 6.214, 17.51], [1.225, 5.853, 13.861], [2.595, 6.316, 15.508], [7.352, 9.766, 17.923], [3.524, 2.554, 16.049], [1.056, 3.786, 14.404], [5.728, 8.265, 14.75], [7.967, 4.779, 15.702], [5.286, 5.306, 14.089], [0.182, 6.372, 18.726], [7.525, 5.99, 18.058], [0.895, 0.53, 14.67], [1.781, 10.248, 12.896], [8.928, 2.908, 16.207], [6.896, 6.432, 13.868], [6.157, 2.202, 14.267], [2.668, 4.286, 15.426]]}, "structure_after_r2SCAN": {"cell_angstrom": [10.5, 10.5, 29.0], "elements": "Si Si O O Si O O Si O Si Si Si O O O O Si Si O O O O Si O O O O O Si O Si O O O O O Si O Si O Si O O O O O O O O O Si O Si Si Si Si O Si O O O O O Si Si O O O O O O Si O O O O O O Hf O O O O O Hf O O Hf O Hf O O Hf O O O Hf Hf O Hf Hf O O Hf O O O O Hf Hf O Hf Hf Hf O O O O Hf O O O O O O O Hf O Hf Hf O O Hf O O O O Hf Hf Hf O Hf O O O O O O Sc O Sc Sc Sc O Mg O O Mg O Sc O Sc O", "tags": "1001111011100101110100101010010110101001110001111110100011100001001110101122122121122222211111211212222112122221212111122211111121222121212111221111111111111111111", "positions_angstrom": [[8.101, 6.344, 14.987], [10.06, 7.42, 6.537], [2.42, 7.739, 7.676], [3.768, 8.023, 9.947], [9.509, 1.948, 12.914], [0.697, 3.487, 9.692], [6.482, 3.981, 10.642], [6.4, 3.985, 7.084], [6.449, 0.242, 11.145], [2.74, 1.07, 12.319], [10.288, 8.296, 15.651], [7.18, 6.887, 6.231], [9.618, 8.591, 7.589], [4.314, 0.744, 12.44], [2.889, 2.609, 8.6], [0.815, 9.683, 10.399], [10.429, 4.223, 10.885], [7.758, 3.649, 9.769], [6.654, 5.325, 6.141], [0.609, 5.627, 11.314], [2.307, 5.9, 5.88], [6.117, 7.909, 5.5], [5.152, 4.504, 11.345], [0.992, 3.598, 7.074], [3.984, 4.165, 10.286], [8.722, 7.001, 5.672], [0.295, 8.112, 12.394], [6.251, 1.048, 8.648], [8.091, 9.01, 7.954], [2.266, 2.198, 13.357], [3.432, 8.661, 8.526], [2.34, 1.181, 10.743], [10.204, 2.151, 14.413], [0.709, 1.144, 8.521], [8.142, 2.037, 9.924], [4.889, 4.062, 7.653], [1.167, 6.702, 12.402], [2.571, 5.163, 8.354], [4.986, 8.916, 6.126], [2.679, 7.168, 12.074], [1.67, 0.275, 9.543], [9.972, 0.454, 12.313], [0.806, 8.001, 5.633], [0.138, 6.085, 7.298], [6.625, 2.439, 6.503], [7.34, 7.514, 15.883], [6.336, 10.051, 13.706], [0.424, 4.077, 16.284], [10.355, 3.219, 12.189], [8.955, 4.539, 10.356], [4.109, 7.463, 11.415], [2.778, 10.134, 8.519], [0.513, 9.689, 12.014], [1.266, 2.675, 8.409], [3.678, 4.028, 8.72], [6.469, 0.862, 7.023], [5.052, 6.149, 11.498], [5.535, 10.166, 12.338], [5.101, 3.854, 12.799], [7.447, 4.266, 8.283], [7.717, 10.283, 6.967], [4.834, 8.659, 7.732], [3.55, 8.438, 5.439], [7.271, 0.636, 9.833], [1.484, 5.181, 7.128], [7.299, 7.582, 7.717], [7.507, 1.629, 15.731], [8.023, 9.734, 9.417], [7.957, 2.225, 12.97], [5.354, 0.035, 6.098], [4.92, 8.656, 12.162], [2.321, 7.546, 6.061], [0.552, 9.827, 18.937], [10.411, 4.155, 19.253], [3.924, 4.422, 23.382], [6.37, 7.916, 23.43], [10.33, 9.661, 14.871], [6.689, 6.164, 21.617], [7.806, 0.916, 21.897], [2.784, 9.656, 17.743], [3.968, 6.161, 21.421], [5.652, 3.942, 15.409], [5.26, 4.444, 19.161], [9.223, 9.664, 21.42], [7.807, 4.415, 21.903], [9.177, 7.916, 23.378], [3.923, 0.917, 23.372], [2.558, 7.913, 21.899], [6.365, 0.912, 23.422], [1.391, 4.609, 18.023], [10.204, 1.731, 17.881], [2.615, 2.83, 17.894], [9.06, 9.701, 19.101], [2.696, 7.867, 19.72], [9.171, 0.918, 23.374], [5.525, 9.193, 16.497], [1.388, 8.1, 18.02], [10.471, 6.164, 23.006], [9.573, 7.034, 14.89], [2.558, 4.415, 21.904], [5.223, 9.662, 23.001], [6.688, 2.666, 21.615], [1.443, 9.665, 21.619], [6.362, 4.472, 17.252], [5.211, 0.669, 18.865], [6.368, 4.411, 23.433], [2.698, 6.197, 17.563], [9.217, 2.669, 21.421], [5.22, 6.162, 23.009], [2.555, 0.916, 21.902], [3.968, 2.672, 21.423], [9.107, 5.95, 19.341], [7.809, 7.914, 21.903], [4.159, 2.708, 19.246], [1.439, 6.163, 21.612], [2.76, 0.978, 19.736], [5.262, 8.024, 19.262], [8.225, 7.918, 19.651], [9.016, 2.691, 19.295], [9.175, 4.422, 23.379], [3.971, 9.662, 21.417], [1.438, 2.664, 21.612], [7.921, 3.193, 17.72], [4.956, 1.227, 15.305], [2.772, 4.526, 19.722], [2.082, 1.228, 16.059], [1.585, 0.923, 17.947], [9.869, 8.464, 17.248], [10.47, 9.663, 23.008], [4.128, 6.183, 19.13], [1.12, 7.912, 23.429], [1.114, 0.916, 23.431], [5.22, 2.664, 23.008], [5.203, 2.631, 17.472], [1.118, 4.412, 23.429], [7.977, 4.374, 19.914], [3.927, 7.915, 23.371], [4.028, 9.641, 19.32], [10.469, 2.665, 23.006], [6.72, 7.866, 17.773], [8.221, 0.898, 19.814], [6.14, 0.642, 16.892], [6.694, 9.663, 21.609], [9.217, 6.166, 21.421], [4.385, 6.925, 14.569], [1.369, 7.798, 15.954], [5.306, 6.267, 17.406], [1.311, 5.845, 13.784], [2.741, 6.346, 15.374], [7.558, 9.818, 17.794], [3.712, 2.611, 15.961], [1.215, 3.803, 14.315], [5.881, 8.283, 14.655], [8.171, 4.817, 15.578], [5.437, 5.332, 14.025], [0.407, 6.431, 18.606], [7.749, 6.042, 17.933], [1.042, 0.588, 14.59], [1.868, 10.218, 12.832], [9.124, 2.958, 16.118], [7.052, 6.446, 13.757], [6.332, 2.261, 14.204], [2.866, 4.32, 15.277]]}, "run_times": ["melt and quench of 2 cells with the learned potential PET-MAD, 64 runs (163 atoms): 2,967 to 6,470 s each on 4 vCPUs (AMD EPYC, Intel Xeon).", "r²SCAN relaxation, 128 runs (163 atoms): 99 to 826 s each on 16 vCPUs (AMD EPYC, Intel Xeon).", "HSE06 single point, 4 runs (163 atoms): 669 to 952 s each on 16 vCPUs (Intel Xeon)."]}